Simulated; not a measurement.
{"formula": "YAg2Si2", "space_group": "I4/mmm", "property": "dilute substitutional solute", "of": {"solute": "Hf"}, "method": {"name": "r²SCAN supercell, relaxed in a fixed cell and corrected for its strain", "program": "dft", "known_error": "In pure non-magnetic metals, plain r²SCAN missed 22 measured heats of solution by 0.13 eV on average and up to 0.5, 32 changes of volume by 0.6 Å³ and up to 3.8, with transition metals' the worst, and 18 bindings with a vacancy by 0.07 eV and up to 0.2, and all three heats at saturation were 0.3 to 0.7 eV too high; no compound was checked."}, "notes": ["One atom of Hf took the place of one of Y or Ag or Si in a supercell of 50 atoms that repeats every 9.3 Å, and the atoms were relaxed in the fixed cell. Each of three unlike sites was calculated."], "structure": {"cell": {"a": 4.137, "c": 10.733}, "sites": [["Y", "2a", 0, 0, 0], ["Ag", "4d", 0, 0.5, 0.25], ["Si", "4e", 0, 0, 0.3937]], "relaxed_in": "r²SCAN", "starting_structure": "a calculated one from the Materials Cloud three-dimensional crystals database, as copied in the data set Massive Atomic Diversity"}, "values": {"replaces": "Y", "heat_of_solution_from_its_element_eV": 0.01, "chemical_potential_of_the_replaced_atom_for_that_heat_from_its_element_eV": -2.1, "heat_of_solution_at_saturation_eV": 1.72, "change_of_volume_Å3_per_solute_atom": -8.3}, "ground_state": {"method": "r²SCAN", "program": "dft", "energy_above_hull_meV_per_atom": 0, "magnetic_order": "none"}, "notes_on_the_results": {"notes": ["Its heat of solution on Y is 0.01 eV, counted from hcp Hf (space group P6_3/mmc). That is for the growth of the host that favours the solute most, with a chemical potential, counted from the element at 0 K, of −2.10 eV for Y, in equilibrium with elemental Ag and elemental Si. The heat would be 0.20 eV on Ag and 3.05 eV on Si, in the growth that favours each. So those differences needn't be site preferences. The Hf prefers the site of Y to that of Ag by 0.27 eV where the host is grown poorest in Y, the site of Y to that of Ag by 0.04 eV where it is poorest in Ag, and the site of Ag to that of Y by 0.07 eV where it is poorest in Si. At saturation the heat on Y is 1.72 eV, with chemical potentials, counted from the elements at 0 K, of −1.71 eV for Hf and −2.10 eV for Y, in equilibrium with elemental Ag, elemental Si and solid HfSi from the Materials Project. The higher the heat at saturation, the less dissolves.", "With the Hf on Y, relaxing moves the nearest atoms: 8 Si by 0.06 Å inwards; 8 Ag by under 0.01 Å. The Hf stays on the site, and as nearest neighbours has 8 Si at 3.08 Å and 8 Ag at 3.39 Å. By the cell's stress and the host's bulk modulus, each atom of Hf would shrink the crystal by 8.3 Å³, or 45% of a mean atom's volume. For the fixed cell's strain, 0.02 eV has been taken off its energy there. This state has no moments, and no run started with one on the solute.", "On Ag the Hf would change the volume by +8.6 Å³, and has 4 Si at 2.59 Å and 4 Ag at 2.96 Å. On Si it would change the volume by +15.0 Å³, and has 1 Si at 2.47 Å and 4 Ag at 2.67 Å.", "No site between the atoms was calculated. Each cell was relaxed again after the Hf had been pushed 0.3 Å off its place, so that no symmetry could hold it. That gained no more than 0.02 eV. A lower form may still have been missed. Zero-point motion and the entropy of vibrations are left out."]}, "run_times": {"this_property": ["Choice of a supercell: 4 s on 16 vCPUs (AMD EPYC).", "r²SCAN single point, 9 runs: from 22 s (5 atoms, 1,960 k-points) to 4.0 min (50 atoms, 196 k-points) on 16 vCPUs (AMD EPYC), summing to 14 min.", "r²SCAN relaxation in a fixed cell, 9 runs (50 atoms, 18 k-points): from 21 s (4 steps) to 55 s (5 steps) on 16 vCPUs, summing to 6.1 min.", "Together these used 5.4 vCPU-hours.", "Its runs, timed or not, include those on the perfect crystal, but not any shared ones behind its elements' energies and its competing phases."]}}